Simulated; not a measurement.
{"formula": "AgAu7Ga2", "space_group": "I4/mmm", "property": "Mössbauer parameters", "of": {"nucleus": "197Au"}, "method": {"name": "r²SCAN", "program": "dft", "known_error": "Those of linear gold(I) were 11 to 38% too small, and those of square-planar gold(III) up to 1.9 mm/s off, most of all where the measured one is near zero."}, "notes": ["Spin–orbit coupling is left out, which can move the gradients at and beside Au. In our tests it moved some heavy elements' by next to nothing, and Bi's in Bi₂Se₃ by over half."], "caution": "Some of these results are doubtful; see the notes after them.", "structure": {"cell": {"a": 4.205, "c": 20.626}, "sites": [["Ag", "2a", 0, 0, 0], ["Au", "2b", 0, 0, 0.5], ["Au", "4d", 0, 0.5, 0.25], ["Au", "8g", 0, 0.5, 0.0981], ["Ga", "4e", 0, 0, 0.3264]], "relaxed_in": "r²SCAN", "starting_structure": "a calculated one from the Alexandria database"}, "values": {"sites": {"Au1": {"isomer_shift_mm_per_s": null, "quadrupole_splitting_mm_per_s": -0.21, "Vzz_1e21_V_per_m2": -1.94, "asymmetry": 0, "Vzz_axis": "along c"}, "Au2": {"isomer_shift_mm_per_s": null, "quadrupole_splitting_mm_per_s": 0.29, "Vzz_1e21_V_per_m2": 2.7, "asymmetry": 0, "Vzz_axis": "along c"}, "Au3": {"isomer_shift_mm_per_s": null, "quadrupole_splitting_mm_per_s": -0.54, "Vzz_1e21_V_per_m2": -4.86, "asymmetry": 0.52, "Vzz_axis": "at right angles to c"}}}, "ground_state": {"method": "r²SCAN", "program": "dft", "energy_above_hull_meV_per_atom": 27, "magnetic_order": "none"}, "notes_on_the_results": {"notes": ["The parameters are for atoms at rest. Velocities are for the γ ray of 77.3 keV. The splitting has the sign of eQVzz, for the ground level's tabulated quadrupole moment Q of +547 mb (Stone, IAEA, INDC(NDS)-0833, 2021). A site's number counts its element's sites in the structure's order.", "At Au1 the isomer shift comes out as −0.03 mm/s.", "At Au2 the isomer shift comes out as +2.08 mm/s.", "At Au2, a coarser mesh of k-points changes the quadrupole splitting by 0.04 mm/s.", "At Au3 the isomer shift comes out as +1.23 mm/s.", "At Au3, a coarser mesh of k-points changes the quadrupole splitting by 0.06 mm/s.", "By Löwdin's projections in the DFT code, Au1's d orbitals hold 9.77 electrons, and dxy + dx²−y² − (dxz + dyz)/2 − dz² is +0.02, with z along the axis of Vzz; Au2's d orbitals hold 9.65 electrons, and dxy + dx²−y² − (dxz + dyz)/2 − dz² is 0.00, with z along the axis of Vzz; Au3's d orbitals hold 9.72 electrons, and dxy + dx²−y² − (dxz + dyz)/2 − dz² is +0.07, with z along the axis of Vzz. These counts move charge from anions to cations, so they compare only between sites with like neighbours, and to about 0.03 electron. A positive imbalance makes Vzz more positive, but uneven p orbitals, which aren't counted, often outweigh it.", "The isomer shift is against a source in Pt, from the density at the nucleus by a straight line that is fitted to the measured shifts of 12 sites. It misses those by nearly a fifth of their range, so the shift isn't given as a value."]}, "run_times": {"this_property": ["r²SCAN single point with electric field gradients (10 atoms, 2,304 k-points): 2.4 min on 4 vCPUs (Intel Xeon).", "r²SCAN single point with electric field gradients on a coarser k-mesh as a check (10 atoms, 1,125 k-points): 64 s on 4 vCPUs (Intel Xeon).", "r²SCAN single point (10 atoms, 576 k-points): 22 s on 4 vCPUs (AMD EPYC).", "Together these used 15 vCPU-minutes."]}}